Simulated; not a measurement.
{"formula": "OsSi2", "space_group": "Cmce", "property": "spin–orbit splittings at the band edges", "method": {"name": "r²SCAN with spin–orbit coupling", "program": "dft", "known_error": "In our tests on 11 semiconductors with no atom heavier than tellurium, r²SCAN's split-off energies were typically 5% under the measured ones (in Carrier and Wei, arXiv:cond-mat/0403409), while its gaps are usually too narrow, and its spin splittings have had only one test against measurement (Sakano et al., arXiv:1205.3005)."}, "notes": ["The bands, and so the gap, were made self-consistent with spin–orbit coupling, with no atom moved.", "The crystal has an inversion, which with time reversal keeps every level twofold, so no band's spins are split.", "Coordinates of k are in the reciprocal axes of the conventional cell.", "The remaining notes are on the crystal's structure and ground state.", "In an intermetallic compound, boride, carbide or silicide of a transition metal, the gap in r²SCAN can be too wide as well as too narrow."], "values": {"r²SCAN_gap_without_the_coupling_eV": 1.1, "r²SCAN_gap_with_the_coupling_eV": 1.08, "valence_top_at": "near k = (0, 0, 0.33)", "conduction_bottom_at": "Γ", "valence_spin_splitting_meV": 0, "valence_spin_splitting_coefficient_α_eV_Å": 0, "conduction_spin_splitting_meV": 0, "conduction_spin_splitting_coefficient_α_eV_Å": 0}, "measured": ["Measured: band gap 1.4 eV (approximate, from intrinsic conduction, high-temperature resistivity).", "Measured: band gap 1.4 eV (thermal activation of high-temperature resistivity)."], "structure": {"cell": {"a": 10.17, "b": 8.108, "c": 8.222}, "sites": [["Os", "8d", 0.2155, 0, 0], ["Os", "8f", 0, 0.189, 0.1828], ["Si", "16g", 0.127, 0.0519, 0.7247], ["Si", "16g", 0.1279, 0.2225, 0.4423]], "relaxed_in": "r²SCAN", "starting_structure": "a calculated one from the Materials Project"}, "ground_state": {"method": "r²SCAN", "program": "dft", "energy_above_hull_meV_per_atom": 0, "magnetic_order": "none"}, "notes_on_the_results": {"notes": ["Without the coupling, neither edge is a threefold level that lies clear of the other bands, so no split-off energy is given."]}, "run_times": {"this_property": ["r²SCAN+SOC single point with band energies (24 atoms, 32 k-points, with a search for the band edges over many further k-points): 24 s on 16 vCPUs (AMD EPYC)."]}}